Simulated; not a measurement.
{"formula": "MgTiIrPt", "space_group": "F-43m", "property": "optical response and colour of a metal", "method": {"name": "r²SCAN", "program": "dft", "known_error": "In our tests on 21 metals, its reflectance near 633 nm missed the measured one by 4 percentage points in the median, but by 19 to 28 in copper, TiN and AuAl₂, and in an earlier test by 38 in VN."}, "notes": ["The spectrum is that of independent particles, without local fields or spin–orbit coupling. The free electrons' damping isn't calculated, but taken as 0.1 eV. The transitions between bands are smeared by 0.1 eV, and their lifetimes, which would smooth peaks and dips, are left out.", "A reflectance is a flat surface's at normal incidence, and the colour is that of its mirror reflection in daylight. They and ε are means over polarisations. The film is free-standing and has that mean ε, and the sunlight is AM1.5G. The sphere is far smaller than the wavelength, and a value for a range is a mean over photon energy.", "The lowest plasmon is taken as the first energy at which ε₁ rises through zero with an ε₂ under 2, or under 5 if that zero is sharp. The strongest peak of energy loss can lie far higher. Over 8 eV ε₁ often grazes zero, so the plasmon can be many eV wide, and another zero could have counted. Its energy hasn't been tested against measurement."], "structure": {"cell": {"a": 6.229}, "sites": [["Mg", "4a", 0, 0, 0], ["Ti", "4b", 0.5, 0.5, 0.5], ["Ir", "4c", 0.25, 0.25, 0.25], ["Pt", "4d", 0.75, 0.75, 0.75]], "relaxed_in": "r²SCAN", "starting_structure": "a calculated one from the Alexandria database"}, "values": {"unscreened_plasma_energy_of_free_electrons_eV": 4.97, "lowest_plasmon_eV": 16.97, "interband_onset_eV": null, "reflectance_percent": {"450 nm": 48, "550 nm": 45, "633 nm": 51, "650 nm": 53}, "permittivity_at_633_nm": {"ε1": -0.08, "ε2": 17}, "interband_ε2": {"0.5 eV": 77, "0.75 eV": 46, "1 eV": 20, "1.25 eV": 17, "1.5 eV": 16, "2 eV": 16, "3 eV": 15, "5 eV": 11}, "plasmonic_quality_−ε1/ε2_at_633_nm": 0.0, "colour_CIELAB": {"L*": 74, "a*": 4, "b*": -1, "C*": 4}, "sunlight_absorbed_by_an_opaque_piece_percent": 44, "daylight_through_a_10_nm_film_percent": 29, "absorption_of_a_small_sphere_in_water_um2_per_um3": {"400 to 700 nm": 13, "700 to 1350 nm": 6.6}, "mean_interband_ε2_from_800_to_2500_nm": 32}, "ground_state": {"method": "r²SCAN", "program": "dft", "energy_above_hull_meV_per_atom": 94, "magnetic_order": "none"}, "notes_on_the_results": {"notes": ["The mean ε₁ first rises through zero at 1.44 eV, but with an ε₂ of 17 that is too damped to count as a plasmon. The lowest zero that is sharp, or has little loss, is the plasmon at 16.97 eV.", "Up to 8 eV, the mean ε₂ of the transitions between bands has local peaks of 79 at 0.5 eV, 22 at 1.8 eV and 22 at 3.7 eV. It is already over 1 at 0.3 eV, the lowest energy that is looked at, so no onset is given. A clear window, in which it stays under 1 just above the plasmon, is looked for only where the plasmon lies under 5 eV.", "Between 0.5 and 5 eV, a small sphere of it in water absorbs with its most prominent peak at 1.44 eV, where its cross-section for each volume is 8.6 μm² per μm³ and ε is 0.15 + 17i. By 5 eV that cross-section has risen further, to 48. The sphere's plasmon needs ε₁ near −3.5 and a small ε₂."]}, "run_times": {"this_property": ["r²SCAN single point with independent-particle optics (4 atoms, 1,024 k-points, 65 bands, k·p interpolation between the k-points): 41 s on 4 vCPUs (Intel Xeon)."]}}